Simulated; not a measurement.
{"formula": "Ag6Au2Ga", "space_group": "C2/m", "property": "optical response and colour of a metal", "method": {"name": "r²SCAN", "program": "our DFT code", "known_error": "In our tests on 21 metals, its reflectance near 633 nm missed the measured one by 4 percentage points in the median, but by 19 to 28 in copper, TiN and AuAl₂, and in an earlier test by 38 in VN."}, "notes": ["The spectrum is that of independent particles, without local fields or spin–orbit coupling. The free electrons' damping isn't calculated, but taken as 0.1 eV. The transitions between bands are smeared by 0.1 eV, and their lifetimes, which would smooth peaks and dips, are left out.", "A reflectance is a flat surface's at normal incidence, and the colour is that of its mirror reflection in daylight. They and ε are means over polarisations. The film is free-standing and has that mean ε, and the sunlight is AM1.5G. The sphere is far smaller than the wavelength, and a value for a range is a mean over photon energy.", "r²SCAN puts the filled d bands of Ag and Au too high, so any transitions from them begin too low, in a true metal by some tenths of an eV.", "The lowest plasmon is taken as the first energy at which ε₁ rises through zero with an ε₂ under 2, or under 5 if that zero is sharp."], "caution": "The crystal's structure or ground state is in some doubt; see the notes after the results.", "structure": {"cell": {"a": 7.403, "b": 14.31, "c": 2.991, "beta": 99.93}, "sites": [["Ag", "4i", 0.3317, 0, 0.1761], ["Ag", "8j", 0.1615, 0.3303, 0.3175], ["Au", "4g", 0, 0.1528, 0], ["Ga", "2c", 0, 0, 0.5]], "relaxed_in": "r²SCAN", "starting_structure": "a calculated one from the Alexandria database"}, "values": {"unscreened_plasma_energy_of_free_electrons_eV": 7.18, "least_unscreened_plasma_energy_over_polarisations_eV": 6.79, "polarisation_of_plasmon_and_onset": "in the direction in which the crystal conducts best", "lowest_plasmon_eV": null, "interband_onset_eV": null, "reflectance_percent": {"450 nm": 69, "550 nm": 75, "633 nm": 80, "650 nm": 81}, "permittivity_at_633_nm": {"ε1": -15, "ε2": 8.1}, "interband_ε2": {"0.5 eV": 104, "0.75 eV": 34, "1 eV": 18, "1.25 eV": 19, "1.5 eV": 13, "2 eV": 7.4, "3 eV": 4.6, "5 eV": 3.9}, "plasmonic_quality_−ε1/ε2_at_633_nm": 1.9, "colour_CIELAB": {"L*": 89, "a*": 1, "b*": 5, "C*": 5}, "sunlight_absorbed_by_an_opaque_piece_percent": 20, "daylight_through_a_10_nm_film_percent": 38, "width_of_hyperbolic_range_eV": 0.0, "absorption_of_a_small_sphere_in_water_um2_per_um3": {"400 to 700 nm": 27, "700 to 1350 nm": 2.2}, "mean_interband_ε2_from_800_to_2500_nm": 31}, "ground_state": {"method": "r²SCAN", "program": "our DFT code", "energy_above_hull_meV_per_atom": 61, "magnetic_order": "none"}, "repeats": [{"of": "a metal's optical spectrum", "report": ["Where the record gives no value, any figure that this repeat has for it isn't a value either.", "Optical spectrum by independent particles, in VASP with r²SCAN, on the structure that r²SCAN relaxed in our DFT code, without local fields or spin–orbit coupling. It takes from our DFT code what the highest bands add to ε₁. The free electrons' damping isn't calculated, but taken as 0.1 eV. VASP smears the transitions by 0.25 eV, against 0.1 in our DFT code, so more of the lowest ones' absorption can show at 0.5 eV. VASP's usual k-meshes left some of the spectrum's values unsettled, so they are all from a denser run.", "The free electrons' plasma energy is 6.90 eV (7.5 along c, 6.7 along b and 6.4 perpendicular to the bc plane). The plasmon is given for light polarised in the direction in which the crystal conducts best. That polarisation's ε₁ first rises through zero at 6.01 eV, but with an ε₂ of 3.3 that is too damped to count as a plasmon. With such a loss a zero counts only if its width is under a fifth of its energy, and this one's width is more than that energy. That polarisation has no plasmon up to 22 eV.", "The transitions between bands give a mean ε₂ of 97 at 0.5 eV, 22 at 1 eV, 7.6 at 2 eV, 5.0 at 3 eV and 3.9 at 5 eV. For light polarised in the direction in which the crystal conducts best, their ε₂ is already over 1 at 0.3 eV, the lowest energy that is looked at, so no onset is given.", "At 633 nm (1.96 eV) the mean ε is −15 + 8.4i, so that −ε₁/ε₂ is 1.8, and a flat surface reflects 78%, as a mean over polarisations. By axis, ε is −18 + 4.5i along c, −17 + 10i along b and −8.8 + 11i perpendicular to the bc plane. With the polarisation, the reflectance runs from 65 to 90%, a contrast of 25 points.", "It reflects 66% at 450 nm, 73% at 550 nm and 79% at 650 nm. In daylight that is a lightness L* of 89, with a* = 0 (red is positive and green negative) and b* = 7 (yellow is positive and blue negative), for a chroma of 7.", "An opaque piece absorbs 21% of sunlight (AM1.5G), and a free film 10 nm thick, with its ε averaged over directions, would pass 39% of daylight.", "A sphere of it in water, far smaller than the wavelength, has a cross-section for absorption, in μm² for each μm³, of 28 from 400 to 700 nm and 2.5 from 700 to 1350 nm, as means over photon energy. It has no strong, clear peak between 0.5 and 5 eV, but rises to 91 by 5 eV. The sphere's plasmon needs ε₁ near −3.5 and a small ε₂.", "From 800 to 2500 nm the transitions between bands give a mean ε₂ of 32. Within that range their ε₂ is 97 at 0.5 eV, 43 at 0.75 eV, 22 at 1 eV, 17 at 1.25 eV and 13 at 1.5 eV.", "From 5.54 eV to 6.22 eV, ε₁ is negative for one polarisation and positive for another, and that is the widest of several such stretches. But to count as hyperbolic it has to be larger in size than ε₂ in both, and no such range is 0.05 eV wide. Within that stretch it comes nearest at 5.95 eV, where ε is −0.22 + 3.2i at 38° from c and 0.23 + 3.4i at 48° from a.", "These values are from the mean of the spectra on several k-meshes, whose plasma energies are 6.7, 6.8 and 7.2 eV. The scatter of the plasma energy between VASP's k-meshes moves the following too much for them to count, so they are set aside: least plasma energy over polarisations, 6.42 eV."]}], "notes_on_the_results": {"notes": ["The free electrons' plasma energy is 7.18 eV (7.6 at 3° from c, 7.2 along b and 6.8 nearly perpendicular to the bc plane). The plasmon is given for light polarised in the direction in which the crystal conducts best. That polarisation's ε₁ first rises through zero at 6.01 eV, but with an ε₂ of 3.3 that is too damped to count as a plasmon. With such a loss a zero counts only if its width is under a fifth of its energy, and this one's width is more than that energy. That polarisation has no plasmon up to 22 eV.", "For light polarised in the direction in which the crystal conducts best, the ε₂ of the transitions between bands is already over 1 at 0.3 eV, the lowest energy that is looked at, so no onset is given.", "At 633 nm, by axis, ε is −19 + 4.1i along c, −18 + 10i along b and −9.7 + 10i perpendicular to the bc plane. Depending on the polarisation, the reflectance runs from 67 to 91%, a contrast of 24 points.", "The absorption of a small sphere of it in water has no strong, clear peak between 0.5 and 5 eV, but rises to 95 μm² per μm³ by 5 eV. The sphere's plasmon needs ε₁ near −3.5 and a small ε₂.", "From 5.86 eV to 7.34 eV, ε₁ is negative for one polarisation and positive for another. But to count as hyperbolic it has to be larger in size than ε₂ in both, and no such range is 0.05 eV wide. Within that stretch it comes nearest at 6.11 eV, where ε is −0.15 + 3.2i at 29° from a and 0.17 + 3.4i at 39° from c.", "The remaining notes are on the crystal's structure and ground state.", "The crystal's relaxation moved far from the starting structure."]}, "run_times": {"this_property": ["Our DFT code, r²SCAN single point with independent-particle optics (9 atoms, 432 k-points, 108-point k-mesh for the optics, 132 bands, k·p interpolation between the k-points): 3.2 min on 4 vCPUs (Intel Xeon)."]}}